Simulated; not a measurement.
{"formula": "KCd(CO3)F", "space_group": "P-6c2", "property": "relaxed structure and formation energy", "method": {"name": "r²SCAN", "program": "dft", "known_error": "On oxides and halides in our tests, it missed measured formation enthalpies by 0.07 eV per atom and volumes by 1% on average. Its competing phases and elements may have used any of our builds. Put on one zero, their energies agreed within 0.13 meV per atom in nine of ten, but about one magnetic run in fifty ended in another state."}, "notes": ["A learned potential took the relaxation's first steps, and DFT finished it. No distortion of lower symmetry was looked for, except any that an order of spins or orbitals brings, so the crystal may be unstable against one.", "The hull is built from a list of measured and predicted phases of these elements, in the same method. Most of those were relaxed by a learned potential and then loosely by DFT, which in a few left the potential's cell as it was.", "The gap in r²SCAN is typically 20 to 30% too narrow, by our tests."], "caution": "Some of these results are doubtful; see the notes after them.", "values": {"formation_energy_eV_per_atom": -1.936, "energy_above_hull_meV_per_atom": 0, "cohesive_energy_eV_per_atom": 4.64, "band_gap_eV": 3.7, "gap_is_direct": true, "least_direct_gap_eV": 3.7, "density_g_per_cm3": 3.78, "volume_Å3_per_atom": 14.46, "magnetic_order": "none", "dimensions_of_bonding": 3, "is_polar": false, "nearest_neighbours_Å": {"C–O": 1.29, "Cd–F": 2.23, "K–O": 2.83}, "neighbours": {"K": "6 O at 2.83 Å and 3 F at 2.96 Å", "Cd": "2 F at 2.23 Å and 6 O (3 at 2.26 and 3 at 2.89 Å) [distorted CdF₂O₆ hexagonal bipyramid]", "C": "3 O at 1.29 Å", "O": "1 C at 1.29 Å, 2 Cd at 2.26 and 2.89 Å and 2 K at 2.83 Å", "F": "2 Cd at 2.23 Å (180° apart) and 3 K at 2.96 Å"}, "shortest_distances_of_other_pairs_Å": {"Cd–C": 2.96, "K–Cd": 3.7}, "lowest_mixture_of_other_formulas": [{"formula": "CdCO3", "space_group": "R-3c", "share_of_atoms": 0.714, "formation_energy_eV_per_atom": -1.508, "structure_is_from": "the Materials Project"}, {"formula": "KF", "space_group": "Fm-3m", "share_of_atoms": 0.286, "formation_energy_eV_per_atom": -2.929, "structure_is_from": "the Materials Project"}], "energy_above_that_mixture_meV_per_atom": -23}, "measured": ["Measured at an unlisted temperature: a = 5.135 Å and c = 8.846 Å (Yang et al., Chemistry of Materials, 2015; COD 4003213). The relaxed volume is 0.2% larger. In the measured cell, the relaxed fractional coordinates put every atom within 0.03 Å of its measured place.", "The measured highest infrared-active phonon that isn't an LO mode is 1432 cm⁻¹, the peak of a broad band, by infrared spectroscopy, on a powder in KBr (Zou et al., RSC Advances, 2015).", "Measured on KCdCO3F (P-6m2): optical gap 5.46 eV (powder, UV-vis diffuse reflectance).", "Measured on KCdCO3F (P-6m2): optical gap 5.11 eV (powder, diffuse reflectance).", "Measured: volume 14.43 Å³/atom (293 K, diffraction)."], "structure": {"cell": {"a": 5.124, "c": 8.9}, "sites": [["K", "2a", 0, 0, 0], ["Cd", "2d", "1/3", "2/3", 0.25], ["C", "2f", "2/3", "1/3", 0.25], ["O", "6k", 0.3858, 0.1308, 0.25], ["F", "2c", "1/3", "2/3", 0]], "relaxed_in": "r²SCAN", "before_relaxation": {"source": "a measured one from the Crystallography Open Database", "space_group": "P-6c2", "cell": {"a": 5.135, "c": 8.846}, "sites": [["K", "2a", 0, 0, 0], ["Cd", "2d", "1/3", "2/3", 0.25], ["C", "2f", "2/3", "1/3", 0.25], ["O", "6k", 0.388, 0.1276, 0.25], ["F", "2c", "1/3", "2/3", 0]]}}, "notes_on_the_results": {"notes": ["Through its 6 O and 2 F, Cd shares edges with 3 C, and corners with 8 Cd. Through its 3 O, C shares edges with 3 Cd. That count leaves out K.", "The formation energy is relative to bcc K, hcp Cd, graphite, O₂ molecules and F₂ molecules.", "Learned potentials relaxed some other structures of this formula and put them higher, and DFT didn't calculate them, so one may still be lower. The nearest is in space group P-6m2, and is estimated to lie about 20 meV per atom higher.", "The relaxed crystal is itself among the listed phases, and the Materials Project or the COD lists a sample in its space group.", "No moments survive from a start with parallel spins.", "The band gap is direct, at Γ. The valence bands are as high at a point near k = (0.29, 0, 0), to within 0.01 eV. Here k is in the reciprocal axes of the conventional cell."]}, "run_times": {"relaxation_and_ground_state": ["r²SCAN single point, 2 runs (14 atoms): 14 s (75 k-points, spin-polarised) and 16 s (320 k-points) on 4 vCPUs (AMD EPYC).", "r²SCAN relaxation (14 atoms, 75 k-points, 4 steps): 12 s on 4 vCPUs (AMD EPYC).", "r²SCAN single point with band energies, 2 runs (14 atoms, 75 k-points): 11 s (bands at 13 k-points) and 18 s (bands at 48 k-points) on 4 vCPUs (AMD EPYC).", "Together these used 4.7 vCPU-minutes."]}}